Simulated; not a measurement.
{"formula": "Cs2Zn3S4", "space_group": "Ibam", "property": "dielectric response", "method": {"name": "r²SCAN perturbation theory for the field, and r²SCAN+rVV10 finite displacements for the vibrations, at 0 K", "program": "dft", "known_error": "In our tests against measurements, in r²SCAN, electronic permittivities of main-group and closed-shell compounds were typically 4% too high (65 crystals), and static ones under 20 were 4% off (85, mostly measured at room temperature)."}, "notes": ["The indices and the reflectance, at normal incidence, hold well below the gap and above the vibrations, and the polarisability is by Clausius and Mossotti's relation. A single permittivity is a mean over directions, and the single index and the reflectance follow from the mean electronic permittivity. The principal indices are listed lowest first, and the birefringence is their spread.", "Tensors have x along a and y in the plane of a and b, and a Born tensor is that of the atom at its site's listed position, with a row for each direction of the field. An element's sites are numbered in the structure's order.", "The listed frequencies are harmonic, at Γ and transverse, with each degenerate set given once. Stability away from Γ wasn't calculated.", "The remaining notes are on the crystal's structure and ground state.", "The gap in r²SCAN+rVV10 is typically 20 to 30% too narrow, by our tests."], "structure": {"cell": {"a": 5.785, "b": 11.265, "c": 13.848}, "sites": [["Cs", "8j", 0.2337, 0.3796, 0], ["Zn", "4a", 0, 0, 0.25], ["Zn", "8g", 0, 0.2743, 0.25], ["S", "16k", 0.2213, 0.1329, 0.1561]], "relaxed_in": "r²SCAN+rVV10", "starting_structure": "a calculated one from the Materials Project"}, "values": {"static_permittivity": 8.64, "electronic_permittivity": 4.4, "ionic_permittivity": 4.23, "refractive_index": 2.1, "principal_refractive_indices": [2.01, 2.136, 2.147], "birefringence": 0.137, "reflectance_below_the_gap": 0.126, "electronic_polarisability_Å3_per_formula_unit": 28.6, "static_permittivity_tensor": [[9.19, 0, 0], [0, 8.9, 0], [0, 0, 7.83]], "electronic_permittivity_tensor": [[4.61, 0, 0], [0, 4.56, 0], [0, 0, 4.04]], "born_charges_e": [{"site": "Cs", "mean": 1.41, "tensor": [[1.26, 0.1, 0], [0.02, 1.28, 0], [0, 0, 1.7]]}, {"site": "Zn1", "mean": 1.84, "tensor": [[1.71, 0, 0], [0, 2.67, 0], [0, 0, 1.12]]}, {"site": "Zn2", "mean": 1.76, "tensor": [[2.32, 0, 0.38], [0, 1.78, 0], [0.1, 0, 1.18]]}, {"site": "S", "mean": -2.05, "tensor": [[-2.22, -0.25, 0.1], [-0.34, -2.2, -0.25], [0.17, -0.19, -1.72]]}], "infrared_active_frequencies_cm-1": [56, 57, 65, 72, 80, 90, 91, 102, 117, 157, 192, 199, 200, 265, 268, 274, 284, 304, 305], "permittivity_that_each_adds": [0.05, 0.01, 0.34, 0.2, 0.03, 0.86, 0.01, 0.0, 0.0, 0.02, 0.03, 0.72, 0.87, 0.26, 0.24, 0.11, 0.3, 0.08, 0.11], "other_optical_frequencies_cm-1": [52, 52, 54, 59, 63, 74, 76, 92, 97, 100, 101, 101, 104, 108, 131, 159, 161, 189, 201, 211, 222, 230, 256, 263, 268, 282, 282, 313, 313, 313, 315, 336], "highest_polar_longitudinal_frequency_cm-1": 330}, "ground_state": {"method": "r²SCAN+rVV10", "program": "dft", "energy_above_hull_meV_per_atom": 0, "magnetic_order": "none"}, "notes_on_the_results": {"notes": ["Of the 4.23 that the ions add to the mean permittivity, 0.87 comes from the vibration at 200 cm⁻¹ (kinetic energy 75% S and 24% Zn), 0.86 from that at 90 cm⁻¹ (54% Cs, 25% Zn and 21% S) and 0.72 from that at 199 cm⁻¹ (76% S and 24% Zn). The lowest vibration that adds 0.1 or more is at 65 cm⁻¹ (56% Cs, 30% Zn and 14% S), and adds 0.34. The polar vibrations' mean frequency, weighted by what each adds and taken over inverse squares, is 121 cm⁻¹. That leaves out those under 65 cm⁻¹, which together add only 0.06.", "The lowest optical vibration's kinetic energy is 88% Cs, and the highest one's 74% S and 25% Zn.", "The structure's symmetry forbids piezoelectricity."]}, "run_times": {"this_property": ["r²SCAN+rVV10 finite-difference Γ-point phonons with their ground state (18 atoms, 24 k-points): 1.9 min on 16 vCPUs (Intel Xeon).", "r²SCAN DFPT permittivity and Born charges with their ground state (18 atoms, 24 k-points, further k-points of its own for the field's response): 26 s on 16 vCPUs (AMD EPYC).", "Together these used 37 vCPU-minutes."]}}